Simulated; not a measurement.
{"formula": "YAg2Ga2", "space_group": "P4/nmm", "property": "orbital make-up of the electronic states", "method": {"name": "r²SCAN, with Löwdin's projections of the states", "program": "our DFT code", "known_error": "In our tests on 61 crystals, our DFT code and VASP agreed within 0.05 eV on a centre and 1 point on a share nine times in ten, but another choice of orbitals often changes a share by 10 to 60% of itself, and typically moves a centre by 0.1 eV, or by 0.3 for an early metal's d and 0.7 for a metal's p."}, "notes": ["Our DFT code projects the states on free atoms' orbitals, made orthogonal by Löwdin's method, and our own script averages over energy, so counts and shares are approximate.", "A shell's centre is the mean energy of the middle 80% of its filled states, over all its element's atoms, and its marks are the means around their 10% and 90% points. Its count includes its share of the bonds, so a formally empty shell has one too.", "Energies are from the Fermi level, and states are counted down to −12 eV, or −17 for Y 4d, Ga 4s and Ga 4p. A shell may have gaps between its marks, so its centre is a mean and needn't be a level. Weight in a distant band can pull a mark far out, and the centre too.", "Densities of states are of both spins, and are converged to about 5%, except beside narrow peaks and in dips. Those at the Fermi level are averaged over about 0.1 eV, so beside a steep edge they take in its tail.", "The rest of the states lies in shells that aren't named, such as most elements' outer s, or in no orbital, as between the atoms. Most metals' empty p shells aren't projected on, so their neighbours' counts and shares take in part of that weight.", "The d shell of Y is wide enough to take in part of the neighbours' states, so its weight in the filled states and at the Fermi level can be too high."], "structure": {"origin_choice": 2, "cell": {"a": 4.197, "c": 11.164}, "sites": [["Y", "2c", 0.25, 0.25, 0.2492], ["Ag", "2a", 0.75, 0.25, 0], ["Ag", "2c", 0.25, 0.25, 0.6383], ["Ga", "2b", 0.75, 0.25, 0.5], ["Ga", "2c", 0.25, 0.25, 0.8607]], "relaxed_in": "r²SCAN", "starting_structure": "a calculated one from the Open Quantum Materials Database"}, "values": {"filled_shells": {"Y 4d": {"electrons_per_atom": 2.0, "centre_eV": -2.08, "lower_mark_eV": -6.6, "upper_mark_eV": -0.2}, "Ag 4d": {"electrons_per_atom": 9.7, "centre_eV": -5.45, "lower_mark_eV": -6.4, "upper_mark_eV": -4.3}, "Ga 4s": {"electrons_per_atom": 1.3, "centre_eV": -6.61, "lower_mark_eV": -8.9, "upper_mark_eV": -2.0}, "Ga 4p": {"electrons_per_atom": 2.5, "centre_eV": -2.78, "lower_mark_eV": -6.6, "upper_mark_eV": -0.4}}, "states_at_the_fermi_level_per_eV_per_atom": 0.47, "mean_states_per_eV_per_atom_in_ranges_from_the_fermi_level": {"−1.5 to 0 eV": 0.49, "−0.3 to 0 eV": 0.51, "0 to 0.3 eV": 0.44, "0 to 1.5 eV": 0.35}, "shares_at_the_fermi_level_percent": {"Ga 4p": 44, "Y 4d": 38, "Ag 4d": 7, "Ga 4s": 3, "the rest": 8}, "states_at_the_fermi_level_per_eV_per_atom_of_its_element": {"Y 4d": 0.89, "Ag 4d": 0.082, "Ga 4s": 0.038, "Ga 4p": 0.51}}, "ground_state": {"method": "r²SCAN", "program": "our DFT code", "energy_above_hull_meV_per_atom": 115, "magnetic_order": "none"}, "notes_on_the_results": {"notes": ["Within 1.5 eV of the Fermi level the density of states, per eV and atom and averaged over about 0.1 eV, is highest (0.52) at −0.15 eV. Within 1.5 eV of the Fermi level it is lowest (0.27) at +1.15 eV."]}, "run_times": {"this_property": ["Our DFT code, r²SCAN single point with density of states (10 atoms, 324 k-points, 1,536-point k-mesh for the density of states): 31 s on 16 vCPUs (Intel Xeon)."]}}